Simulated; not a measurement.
{"formula": "DyNbO4", "space_group": "C2/c", "property": "band gap under pressure", "method": {"name": "r²SCAN, from cells of slightly less and more volume with the shape and atoms relaxed, at 0 K", "program": "our DFT code", "known_error": "In our tests of r²SCAN on nine mostly stiff crystals without moments, the gap's dE/d ln V was on average 1.0 eV from the measured one and its dE/dP 7 meV per GPa, though a soft crystal's error per GPa can be many times that; none of those tests used our PAW files with 4f in the core."}, "notes": ["With 4f held in the core, the band edges are those of the other electrons, and the real crystal may have a 4f level between them.", "The remaining notes are on the crystal's structure and ground state.", "Dy is calculated as trivalent, with its 4f electrons held in the core, so their moment and levels are left out. Its PAW file is pslibrary's, regenerated with an added f projector that was set by agreement with VASP.", "The gap in r²SCAN is usually too narrow, but the 4f levels that are left out, above all Pr's and Tb's, can really lie inside a wide gap, and make the real one narrower still."], "caution": "Some of these results are doubtful; see the notes after them.", "values": {"gap_slope_with_pressure_meV_per_GPa": -5.5, "gap_slope_with_log_volume_eV": 0.84, "least_direct_gap_slope_with_log_volume_eV": null, "hydrostatic_bulk_modulus_GPa": 153}, "structure": {"cell": {"a": 7.08, "b": 10.964, "c": 5.09, "beta": 131.88}, "sites": [["Dy", "4e", 0, 0.1283, 0.25], ["Nb", "4e", 0, 0.6084, 0.25], ["O", "8f", 0.1606, 0.2893, 0.6616], ["O", "8f", 0.2475, 0.4676, 0.2017]], "relaxed_in": "r²SCAN", "starting_structure": "a calculated one from the Materials Project"}, "ground_state": {"method": "r²SCAN", "program": "our DFT code", "energy_above_hull_meV_per_atom": 0, "band_gap_eV": 4.15, "magnetic_order_without_4f_moments": "none"}, "notes_on_the_results": {"notes": ["With 2% less and more volume (steps of 0.02 in ln V), and the shape and atoms relaxed, the pressure changes by +3.23 and −2.89 GPa, which is a bulk modulus of 153 GPa. Each 1% of volume changes a by 0.38%, b by 0.44% and c by 0.30%, and the angles too.", "The r²SCAN gap changes by −14 meV when squeezed and by +20 meV when stretched, so dE/d ln V is 0.84 eV and dE/dP is −5.5 meV per GPa.", "The least direct gap changes by −1 meV when squeezed and by −26 meV when stretched. Those make no single slope. The squeezed side alone gives a dE/d ln V of 0.03 eV and the stretched side −1.30, and neither counts as a result.", "A slope of under 1 eV in the volume is within the method's error, so even its sign is unsure."]}, "run_times": {"this_property": ["Our DFT code, r²SCAN relaxation in a fixed cell, 9 runs (12 atoms, 288 k-points): from 9 s (2 steps) to 23 s (6 steps) on 16 vCPUs (AMD EPYC), summing to 2.5 min.", "Our DFT code, r²SCAN single point with band energies, 3 runs (12 atoms, bands at 47 k-points): from 12 s (75 k-points) to 22 s (60 k-points) on 4 vCPUs (AMD EPYC), summing to 46 s.", "Together these used 43 vCPU-minutes."]}}